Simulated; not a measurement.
{"formula": "BaSrMnCu2As2O2", "space_group": "I4mm", "property": "phonon spectrum", "method": {"name": "harmonic phonons by finite displacements in r²SCAN", "program": "Our DFT code for the forces and phonopy 4.13 for the interpolation, with our own scripts for the force constants and sums", "known_error": "In our tests of r²SCAN, 11 of 136 crystals with a measured structure had an imaginary mode, and in 7 crystals whose lowest mode was at 20i to 73i cm⁻¹, VASP's lay within 9 cm⁻¹ of it."}, "notes": ["The force constants are from frozen waves at 4 distinct wavevectors, on a superlattice that is at least 8 Å across.", "The electrons are smeared by 0.15 eV, which weakens any anomaly that comes from the Fermi surface.", "The zone's boundary is listed only where a wave doubles the cell.", "The k-points can move a metal's low modes far: in our tests a denser mesh raised one by half in one metal, and made a large imaginary one real in another.", "The dispersion's lines are in the reciprocal axes of the conventional cell, and run from Γ up to the wave that doubles the primitive cell. A point with * is interpolated, which is least sure for the lowest branches, and can make a real mode imaginary. On a superlattice under 10 Å across, a low mode with * can be off by half or more, as one was in our test of HfVGe.", "A negative frequency is an imaginary one.", "Wavevectors q are in the reciprocal axes of the conventional cell.", "The remaining notes are on the crystal's structure and ground state.", "r²SCAN can give a metal moments that are too large, or that the real one lacks, and can choose the wrong order."], "caution": "Some of these results are doubtful; see the notes after them.", "values": {"has_imaginary_modes": true, "most_imaginary_frequency_cm-1": -174, "most_imaginary_at": "q = (1/2, 1/2, 0)", "highest_frequency_cm-1": 433, "optical_frequencies_at_gamma_cm-1": [67, 67, 92, 94, 94, 108, 108, 137, 137, 156, 177, 177, 185, 192, 192, 196, 204, 204, 252, 322, 322, 331, 426, 426], "frequencies_at_zone_boundary_cm-1": {"q = (1/2, 1/2, 0)": [-174, 79, 89, 94, 97, 97, 109, 109, 129, 131, 132, 136, 142, 166, 189, 189, 192, 195, 195, 198, 228, 256, 256, 263, 296, 296, 433], "q = (0, 0, 1)": [50, 50, 50, 50, 60, 68, 83, 83, 115, 115, 137, 141, 160, 175, 177, 177, 191, 191, 200, 204, 204, 252, 322, 322, 331, 426, 426], "q = (1/2, 0, 1/2)": [67, 75, 76, 79, 91, 94, 101, 120, 121, 130, 132, 135, 174, 187, 189, 191, 193, 195, 200, 202, 227, 256, 274, 286, 337, 396, 400]}, "dispersion_cm-1": {"(ζ, 0, 0)": {"ζ = 0": [0, 0, 0, 67, 67, 91, 94, 94, 108, 108, 137, 137, 156, 177, 177, 185, 192, 192, 196, 204, 204, 252, 322, 322, 331, 426, 426], "ζ = 1/2*": [66, 75, 76, 82, 90, 91, 103, 119, 122, 130, 132, 135, 174, 187, 189, 191, 193, 195, 200, 202, 227, 256, 275, 286, 337, 396, 400], "ζ = 1": [50, 50, 50, 50, 60, 68, 83, 83, 115, 115, 137, 141, 160, 175, 177, 177, 191, 191, 200, 204, 204, 252, 322, 322, 331, 426, 426]}, "(ζ, ζ, 0)": {"ζ = 0": [0, 0, 0, 67, 67, 91, 94, 94, 108, 108, 137, 137, 156, 177, 177, 185, 192, 192, 196, 204, 204, 252, 322, 322, 331, 426, 426], "ζ = 1/4*": [63, 73, 75, 77, 89, 99, 107, 108, 122, 125, 130, 133, 162, 170, 186, 194, 196, 200, 201, 206, 216, 255, 295, 307, 314, 361, 404], "ζ = 1/2": [-174, 79, 89, 94, 97, 97, 109, 109, 129, 131, 132, 136, 142, 166, 189, 189, 192, 195, 195, 198, 228, 256, 256, 263, 296, 296, 433]}, "(0, 0, ζ)": {"ζ = 0": [0, 0, 0, 67, 67, 91, 94, 94, 108, 108, 137, 137, 156, 177, 177, 185, 192, 192, 196, 204, 204, 252, 322, 322, 331, 426, 426], "ζ = 1/2*": [27, 27, 34, 64, 64, 84, 88, 88, 112, 112, 137, 139, 157, 177, 177, 181, 191, 191, 198, 204, 204, 252, 322, 322, 331, 426, 426], "ζ = 1": [50, 50, 50, 50, 60, 68, 83, 83, 115, 115, 137, 141, 160, 175, 177, 177, 191, 191, 200, 204, 204, 252, 322, 322, 331, 426, 426]}}, "density_of_states": {"bin_width_cm-1": 25, "percent_of_modes": [0, 1, 8, 13, 11, 11, 4, 19, 8, 1, 6, 3, 5, 2, 1, 2, 3, 0], "percent_imaginary": 0.5}, "mean_frequency_cm-1": null, "zero_point_energy_meV_per_atom": null, "vibrational_entropy_J_per_K_mol_atoms": null, "isochoric_heat_capacity_J_per_K_mol_atoms": null}, "structure": {"cell": {"a": 4.087, "c": 18.582}, "sites": [["Ba", "2a", 0, 0, 0], ["Sr", "2a", 0, 0, 0.1901], ["Mn", "2a", 0, 0, 0.6081], ["Cu", "4b", 0, 0.5, 0.338], ["As", "2a", 0, 0, 0.4098], ["As", "2a", 0, 0, 0.7648], ["O", "4b", 0, 0.5, 0.1028]], "relaxed_in": "r²SCAN", "starting_structure": "a calculated one from the Open Quantum Materials Database"}, "ground_state": {"method": "r²SCAN", "program": "our DFT code", "energy_above_hull_meV_per_atom": 15, "magnetic_order": "ferromagnetic"}, "notes_on_the_results": {"notes": ["The imaginary modes weren't calculated again with more k-points, although too few can make one where the bands are steep.", "There are imaginary modes at 1 of the 4 wavevectors that were calculated. The lowest calculated mode is 174i cm⁻¹ at q = (1/2, 1/2, 0). It has 92% of its kinetic energy on O, and moves the atoms mostly perpendicular to c. O moves furthest. So in r²SCAN the crystal would distort at 0 K, but that functional can invent such a mode in a magnetic metal. In our test it gave a stable ferromagnet (hcp Co) a mode of about 250i cm⁻¹ in two codes, where PBEsol has a real one at 266 cm⁻¹.", "The sums over the modes don't count as values, since they need every mode to be real. With every imaginary mode, which is 0.5% of all, taken as a real one of the same size, the sums over the zone give a mean frequency of 180 cm⁻¹, a zero-point energy of 33.4 meV per atom, and at 298 K an entropy of 32.8 and a heat capacity of 23.1 J/(K·mol of atoms).", "The forces are those of its calculated ferromagnetic order at 0 K."]}, "run_times": {"this_property": ["Our DFT code, r²SCAN single point (9 atoms, 512 k-points, spin-polarised): 81 s on 4 vCPUs (Intel Xeon).", "Our DFT code, r²SCAN single point, 48 runs (spin-polarised): from 26 s (9 atoms, 512 k-points) to 4.0 min (18 atoms, 256 k-points) on 16 vCPUs, summing to 83 min.", "phonopy, phonon spectrum and thermal properties from given force constants (9 atoms): 2 s on 4 vCPUs (AMD EPYC).", "phonopy, phonon density of states from given force constants (9 atoms): 1 s on 4 vCPUs (AMD EPYC).", "phonopy, phonon dispersion from given force constants (9 atoms): 1 s on 4 vCPUs (AMD EPYC).", "Together these used 22 vCPU-hours."]}}